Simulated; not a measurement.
{"series": "Gases splitting across Ge–O in amorphous GeO₂", "what_changes": "the gas", "about": "These values are gathered from the members' own records, and the series may have further members that aren't given here. A pair of members is compared in the methods that have both. The methods disagree on it if two put it in opposite orders, each by more than any stated margin, and it's otherwise too close to tell if one is within that margin. Signs are counted likewise. A percentage is null where the mean size is within the margin. Agreement between methods doesn't show that they're right.", "quantities": [{"quantity": "the lowest top over the free gas, in eV", "methods_and_checks": ["Plane-wave PAW DFT in VASP 6.6.1, at Γ, in periodic amorphous cells with no surface, which a learned potential quenched or annealed and DFT relaxed. The learned potential PET-MAD searched the bonds, and r²SCAN+rVV10 repeated a few. The other methods are single points at its structures. A molecule H–Y splits across a bond M–X, to give M–Y and X–H. It reacts, with no second one to help it, and energies have no zero-point term. A top is a path's highest saddle, and its barrier counts from the lowest minimum found before it, inside the film. A lowest value is among the few bonds that DFT repeated, and a typical one is a mean over about three near the potential's median. Energies over the free gas include the strain of making room in a cell of fixed volume, which a surface would spare, and which can outweigh the bonds' own energies in a dense film or for a large molecule. At a metal, Y usually ends among several cations, of which M is only one and needn't be the nearest, so a film's different bonds can give much the same products. In a silicate X may have no second Si, so that the reaction there cuts no bridge between two Si. These reactions missed our thin check against measurements: the lowest energies of reaction were about 1.1 eV (530%) too low, the measured ones lay between our lowest and typical ones, and one of three orders was wrong. In small molecules all four functionals put such tops about 0.2 eV (15%) under CCSD(T)'s, so their agreement doesn't bound the error. A typical value is also unsure by about 0.2 eV (11 to 27%), from the choice of bonds. In films with a metal, a harder search moved values by up to 0.4 eV (about half their size), and a large molecule's typical ones by far more."], "members": [{"member": "H₂", "r²SCAN+rVV10": 1.32, "r²SCAN": 1.41, "rev-vdW-DF2": 1.26, "PBE0-D3(BJ)": 1.36}, {"member": "NH₃", "note": "Of the 6 bonds studied, the molecule gives products that would hardly last at 1.", "r²SCAN+rVV10": -0.15, "r²SCAN": 0.14, "rev-vdW-DF2": -0.13, "PBE0-D3(BJ)": 0.01}, {"member": "H₂O", "r²SCAN+rVV10": -0.13, "r²SCAN": 0.11, "rev-vdW-DF2": -0.04, "PBE0-D3(BJ)": 0.16}, {"member": "CH₃OH", "note": "M and X stay bonded.", "r²SCAN+rVV10": -0.26, "r²SCAN": 0.05, "rev-vdW-DF2": -0.26, "PBE0-D3(BJ)": -0.07}, {"member": "HF", "note": "M and X stay bonded.", "r²SCAN+rVV10": -0.28, "r²SCAN": -0.1, "rev-vdW-DF2": -0.12, "PBE0-D3(BJ)": 0.03}, {"member": "HCl", "note": "The path's stretches weren't all joined by saddles' own descents, so it may have a further hump.", "r²SCAN+rVV10": -0.07, "r²SCAN": 0.19, "rev-vdW-DF2": 0.0, "PBE0-D3(BJ)": 0.12}, {"member": "HBr", "note": "M and X stay bonded. The path's stretches weren't all joined by saddles' own descents, so it may have a further hump.", "r²SCAN+rVV10": -0.11, "r²SCAN": 0.25, "rev-vdW-DF2": -0.03, "PBE0-D3(BJ)": 0.05}], "agreement": {"margin": 0.1, "all methods": {"on_each_member's_sign": {"agree": 1, "disagree": 3, "too_close_to_tell": 3}, "on_each_pair's_order": {"agree": 8, "disagree": 2, "too_close_to_tell": 11}}, "r²SCAN against r²SCAN+rVV10": {"on_each_member's_sign": {"agree": 1, "disagree": 3, "too_close_to_tell": 3}, "on_each_pair's_order": {"agree": 12, "disagree": 0, "too_close_to_tell": 9}, "mean_difference": 0.247, "mean_absolute_difference_as_percent_of_the_mean_size": 74.6, "mean_absolute_difference_in_changes_between_members_as_percent_of_their_mean_size": 21.5}, "rev-vdW-DF2 against r²SCAN+rVV10": {"on_each_member's_sign": {"agree": 4, "disagree": 0, "too_close_to_tell": 3}, "on_each_pair's_order": {"agree": 11, "disagree": 0, "too_close_to_tell": 10}, "mean_difference": 0.0514, "mean_absolute_difference_as_percent_of_the_mean_size": 20.7, "mean_absolute_difference_in_changes_between_members_as_percent_of_their_mean_size": 17.2}, "PBE0-D3(BJ) against r²SCAN+rVV10": {"on_each_member's_sign": {"agree": 1, "disagree": 1, "too_close_to_tell": 5}, "on_each_pair's_order": {"agree": 10, "disagree": 0, "too_close_to_tell": 11}, "mean_difference": 0.191, "mean_absolute_difference_as_percent_of_the_mean_size": 57.8, "mean_absolute_difference_in_changes_between_members_as_percent_of_their_mean_size": 21.1}}}, {"quantity": "the barrier at the bond with the lowest top, in eV", "methods_and_checks": ["Plane-wave PAW DFT in VASP 6.6.1, at Γ, in periodic amorphous cells with no surface, which a learned potential quenched or annealed and DFT relaxed. The learned potential PET-MAD searched the bonds, and r²SCAN+rVV10 repeated a few. The other methods are single points at its structures. A molecule H–Y splits across a bond M–X, to give M–Y and X–H. It reacts, with no second one to help it, and energies have no zero-point term. A top is a path's highest saddle, and its barrier counts from the lowest minimum found before it, inside the film. A lowest value is among the few bonds that DFT repeated, and a typical one is a mean over about three near the potential's median. Energies over the free gas include the strain of making room in a cell of fixed volume, which a surface would spare, and which can outweigh the bonds' own energies in a dense film or for a large molecule. At a metal, Y usually ends among several cations, of which M is only one and needn't be the nearest, so a film's different bonds can give much the same products. In a silicate X may have no second Si, so that the reaction there cuts no bridge between two Si. These reactions missed our thin check against measurements: the lowest energies of reaction were about 1.1 eV (530%) too low, the measured ones lay between our lowest and typical ones, and one of three orders was wrong. In small molecules all four functionals put such tops about 0.2 eV (15%) under CCSD(T)'s, so their agreement doesn't bound the error. A typical value is also unsure by about 0.2 eV (11 to 27%), from the choice of bonds. In films with a metal, a harder search moved values by up to 0.4 eV (about half their size), and a large molecule's typical ones by far more."], "members": [{"member": "H₂", "r²SCAN+rVV10": 1.42, "r²SCAN": 1.43, "rev-vdW-DF2": 1.36, "PBE0-D3(BJ)": 1.49}, {"member": "NH₃", "note": "Of the 6 bonds studied, the molecule gives products that would hardly last at 1.", "r²SCAN+rVV10": 0.61, "r²SCAN": 0.62, "rev-vdW-DF2": 0.51, "PBE0-D3(BJ)": 0.59}, {"member": "H₂O", "r²SCAN+rVV10": 0.54, "r²SCAN": 0.54, "rev-vdW-DF2": 0.47, "PBE0-D3(BJ)": 0.59}, {"member": "CH₃OH", "note": "M and X stay bonded.", "r²SCAN+rVV10": 0.55, "r²SCAN": 0.54, "rev-vdW-DF2": 0.47, "PBE0-D3(BJ)": 0.54}, {"member": "HF", "note": "M and X stay bonded.", "r²SCAN+rVV10": 0.41, "r²SCAN": 0.41, "rev-vdW-DF2": 0.38, "PBE0-D3(BJ)": 0.49}, {"member": "HCl", "note": "The path's stretches weren't all joined by saddles' own descents, so it may have a further hump.", "r²SCAN+rVV10": 0.41, "r²SCAN": 0.44, "rev-vdW-DF2": 0.44, "PBE0-D3(BJ)": 0.56}, {"member": "HBr", "note": "M and X stay bonded. The path's stretches weren't all joined by saddles' own descents, so it may have a further hump.", "r²SCAN+rVV10": 0.15, "r²SCAN": 0.15, "rev-vdW-DF2": 0.15, "PBE0-D3(BJ)": 0.21}], "agreement": {"margin": 0.1, "all methods": {"on_each_member's_sign": {"agree": 7, "disagree": 0}, "on_each_pair's_order": {"agree": 11, "disagree": 0, "too_close_to_tell": 10}}, "r²SCAN against r²SCAN+rVV10": {"on_each_member's_sign": {"agree": 7, "disagree": 0}, "on_each_pair's_order": {"agree": 15, "disagree": 0, "too_close_to_tell": 6}, "mean_difference": 0.00571, "mean_absolute_difference_as_percent_of_the_mean_size": 1.5, "mean_absolute_difference_in_changes_between_members_as_percent_of_their_mean_size": 3.4}, "rev-vdW-DF2 against r²SCAN+rVV10": {"on_each_member's_sign": {"agree": 7, "disagree": 0}, "on_each_pair's_order": {"agree": 12, "disagree": 0, "too_close_to_tell": 9}, "mean_difference": -0.0443, "mean_absolute_difference_as_percent_of_the_mean_size": 9.0, "mean_absolute_difference_in_changes_between_members_as_percent_of_their_mean_size": 13.6}, "PBE0-D3(BJ) against r²SCAN+rVV10": {"on_each_member's_sign": {"agree": 7, "disagree": 0}, "on_each_pair's_order": {"agree": 11, "disagree": 0, "too_close_to_tell": 10}, "mean_difference": 0.0543, "mean_absolute_difference_as_percent_of_the_mean_size": 10.8, "mean_absolute_difference_in_changes_between_members_as_percent_of_their_mean_size": 16.3}}}, {"quantity": "the lowest energy of reaction, in eV", "methods_and_checks": ["Plane-wave PAW DFT in VASP 6.6.1, at Γ, in periodic amorphous cells with no surface, which a learned potential quenched or annealed and DFT relaxed. The learned potential PET-MAD searched the bonds, and r²SCAN+rVV10 repeated a few. The other methods are single points at its structures. A molecule H–Y splits across a bond M–X, to give M–Y and X–H. It reacts, with no second one to help it, and energies have no zero-point term. A top is a path's highest saddle, and its barrier counts from the lowest minimum found before it, inside the film. A lowest value is among the few bonds that DFT repeated, and a typical one is a mean over about three near the potential's median. Energies over the free gas include the strain of making room in a cell of fixed volume, which a surface would spare, and which can outweigh the bonds' own energies in a dense film or for a large molecule. At a metal, Y usually ends among several cations, of which M is only one and needn't be the nearest, so a film's different bonds can give much the same products. In a silicate X may have no second Si, so that the reaction there cuts no bridge between two Si. These reactions missed our thin check against measurements: the lowest energies of reaction were about 1.1 eV (530%) too low, the measured ones lay between our lowest and typical ones, and one of three orders was wrong. In small molecules all four functionals put such tops about 0.2 eV (15%) under CCSD(T)'s, so their agreement doesn't bound the error. A typical value is also unsure by about 0.2 eV (11 to 27%), from the choice of bonds. In films with a metal, a harder search moved values by up to 0.4 eV (about half their size), and a large molecule's typical ones by far more."], "members": [{"member": "H₂", "note": "H₂ might instead reduce the cations, with both H on O, which wasn't searched, and may end far lower.", "r²SCAN+rVV10": -0.76, "r²SCAN": -0.67, "rev-vdW-DF2": -0.77, "PBE0-D3(BJ)": -0.8}, {"member": "NH₃", "r²SCAN+rVV10": -0.88, "r²SCAN": -0.62, "rev-vdW-DF2": -0.78, "PBE0-D3(BJ)": -0.8}, {"member": "H₂O", "r²SCAN+rVV10": -0.9, "r²SCAN": -0.68, "rev-vdW-DF2": -0.78, "PBE0-D3(BJ)": -0.73}, {"member": "CH₃OH", "note": "M and X stay bonded.", "r²SCAN+rVV10": -0.91, "r²SCAN": -0.56, "rev-vdW-DF2": -0.82, "PBE0-D3(BJ)": -0.62}, {"member": "HF", "r²SCAN+rVV10": -1.03, "r²SCAN": -0.86, "rev-vdW-DF2": -0.89, "PBE0-D3(BJ)": -0.83}, {"member": "HCl", "note": "M and X stay bonded.", "r²SCAN+rVV10": -1.0, "r²SCAN": -0.74, "rev-vdW-DF2": -0.91, "PBE0-D3(BJ)": -0.89}, {"member": "HBr", "note": "M and X stay bonded.", "r²SCAN+rVV10": -1.12, "r²SCAN": -0.82, "rev-vdW-DF2": -1.05, "PBE0-D3(BJ)": -1.05}], "agreement": {"margin": 0.1, "all methods": {"on_each_member's_sign": {"agree": 7, "disagree": 0}, "on_each_pair's_order": {"agree": 4, "disagree": 1, "too_close_to_tell": 16}}, "r²SCAN against r²SCAN+rVV10": {"on_each_member's_sign": {"agree": 7, "disagree": 0}, "on_each_pair's_order": {"agree": 9, "disagree": 1, "too_close_to_tell": 11}, "mean_difference": 0.236, "mean_absolute_difference_as_percent_of_the_mean_size": 25.0, "mean_absolute_difference_in_changes_between_members_as_percent_of_their_mean_size": 73.0}, "rev-vdW-DF2 against r²SCAN+rVV10": {"on_each_member's_sign": {"agree": 7, "disagree": 0}, "on_each_pair's_order": {"agree": 10, "disagree": 0, "too_close_to_tell": 11}, "mean_difference": 0.0857, "mean_absolute_difference_as_percent_of_the_mean_size": 9.4, "mean_absolute_difference_in_changes_between_members_as_percent_of_their_mean_size": 37.8}, "PBE0-D3(BJ) against r²SCAN+rVV10": {"on_each_member's_sign": {"agree": 7, "disagree": 0}, "on_each_pair's_order": {"agree": 6, "disagree": 1, "too_close_to_tell": 14}, "mean_difference": 0.126, "mean_absolute_difference_as_percent_of_the_mean_size": 14.5, "mean_absolute_difference_in_changes_between_members_as_percent_of_their_mean_size": 90.5}}}, {"quantity": "a typical top over the free gas, in eV", "methods_and_checks": ["Plane-wave PAW DFT in VASP 6.6.1, at Γ, in periodic amorphous cells with no surface, which a learned potential quenched or annealed and DFT relaxed. The learned potential PET-MAD searched the bonds, and r²SCAN+rVV10 repeated a few. The other methods are single points at its structures. A molecule H–Y splits across a bond M–X, to give M–Y and X–H. It reacts, with no second one to help it, and energies have no zero-point term. A top is a path's highest saddle, and its barrier counts from the lowest minimum found before it, inside the film. A lowest value is among the few bonds that DFT repeated, and a typical one is a mean over about three near the potential's median. Energies over the free gas include the strain of making room in a cell of fixed volume, which a surface would spare, and which can outweigh the bonds' own energies in a dense film or for a large molecule. At a metal, Y usually ends among several cations, of which M is only one and needn't be the nearest, so a film's different bonds can give much the same products. In a silicate X may have no second Si, so that the reaction there cuts no bridge between two Si. These reactions missed our thin check against measurements: the lowest energies of reaction were about 1.1 eV (530%) too low, the measured ones lay between our lowest and typical ones, and one of three orders was wrong. In small molecules all four functionals put such tops about 0.2 eV (15%) under CCSD(T)'s, so their agreement doesn't bound the error. A typical value is also unsure by about 0.2 eV (11 to 27%), from the choice of bonds. In films with a metal, a harder search moved values by up to 0.4 eV (about half their size), and a large molecule's typical ones by far more."], "members": [{"member": "H₂", "note": "It's over 3 bonds.", "r²SCAN+rVV10": 2.0, "r²SCAN": 2.11, "rev-vdW-DF2": 1.98, "PBE0-D3(BJ)": 2.09}, {"member": "NH₃", "note": "It's over 3 bonds. M and X stay bonded at 2 of them. A doubt at one of them: With the gas taken from the path's start, the film relaxes to a form 0.33 eV over its first, so energies over the bare film may be too high by as much, and the barrier off by as much. The path's own end is only 0.16 eV under its top, so the way on to the products' lowest form may pass higher. A doubt at one of them: The path's stretches weren't all joined by saddles' own descents, so it may have a further hump.", "r²SCAN+rVV10": 0.81, "r²SCAN": 1.07, "rev-vdW-DF2": 0.81, "PBE0-D3(BJ)": 1.04}, {"member": "H₂O", "note": "It's over 3 bonds. M and X stay bonded at 2 of them.", "r²SCAN+rVV10": 0.7, "r²SCAN": 0.92, "rev-vdW-DF2": 0.83, "PBE0-D3(BJ)": 0.96}, {"member": "CH₃OH", "note": "It's over 3 bonds. M and X stay bonded at 1 of them. A doubt at one of them: The path's stretches weren't all joined by saddles' own descents, so it may have a further hump.", "r²SCAN+rVV10": 0.79, "r²SCAN": 1.21, "rev-vdW-DF2": 0.95, "PBE0-D3(BJ)": 1.08}, {"member": "HF", "note": "It's over 3 bonds. M and X stay bonded at 3 of them.", "r²SCAN+rVV10": 0.36, "r²SCAN": 0.53, "rev-vdW-DF2": 0.49, "PBE0-D3(BJ)": 0.65}, {"member": "HCl", "note": "It's over 3 bonds. M and X stay bonded at 2 of them. A doubt at one of them: The path's stretches weren't all joined by saddles' own descents, so it may have a further hump. The path's own end is only 0.06 eV under its top, so the way on to the products' lowest form may pass higher.", "r²SCAN+rVV10": 0.61, "r²SCAN": 0.9, "rev-vdW-DF2": 0.67, "PBE0-D3(BJ)": 0.79}, {"member": "HBr", "note": "It's over 3 bonds. M and X stay bonded at 3 of them. A doubt at one of them: The path's stretches weren't all joined by saddles' own descents, so it may have a further hump.", "r²SCAN+rVV10": 0.55, "r²SCAN": 0.9, "rev-vdW-DF2": 0.6, "PBE0-D3(BJ)": 0.73}], "agreement": {"margin": 0.1, "all methods": {"on_each_member's_sign": {"agree": 7, "disagree": 0}, "on_each_pair's_order": {"agree": 14, "disagree": 0, "too_close_to_tell": 7}}, "r²SCAN against r²SCAN+rVV10": {"on_each_member's_sign": {"agree": 7, "disagree": 0}, "on_each_pair's_order": {"agree": 16, "disagree": 0, "too_close_to_tell": 5}, "mean_difference": 0.26, "mean_absolute_difference_as_percent_of_the_mean_size": 31.3, "mean_absolute_difference_in_changes_between_members_as_percent_of_their_mean_size": 24.2}, "rev-vdW-DF2 against r²SCAN+rVV10": {"on_each_member's_sign": {"agree": 7, "disagree": 0}, "on_each_pair's_order": {"agree": 16, "disagree": 0, "too_close_to_tell": 5}, "mean_difference": 0.0729, "mean_absolute_difference_as_percent_of_the_mean_size": 9.5, "mean_absolute_difference_in_changes_between_members_as_percent_of_their_mean_size": 15.7}, "PBE0-D3(BJ) against r²SCAN+rVV10": {"on_each_member's_sign": {"agree": 7, "disagree": 0}, "on_each_pair's_order": {"agree": 15, "disagree": 0, "too_close_to_tell": 6}, "mean_difference": 0.217, "mean_absolute_difference_as_percent_of_the_mean_size": 26.1, "mean_absolute_difference_in_changes_between_members_as_percent_of_their_mean_size": 16.0}}}, {"quantity": "a typical barrier, in eV", "methods_and_checks": ["Plane-wave PAW DFT in VASP 6.6.1, at Γ, in periodic amorphous cells with no surface, which a learned potential quenched or annealed and DFT relaxed. The learned potential PET-MAD searched the bonds, and r²SCAN+rVV10 repeated a few. The other methods are single points at its structures. A molecule H–Y splits across a bond M–X, to give M–Y and X–H. It reacts, with no second one to help it, and energies have no zero-point term. A top is a path's highest saddle, and its barrier counts from the lowest minimum found before it, inside the film. A lowest value is among the few bonds that DFT repeated, and a typical one is a mean over about three near the potential's median. Energies over the free gas include the strain of making room in a cell of fixed volume, which a surface would spare, and which can outweigh the bonds' own energies in a dense film or for a large molecule. At a metal, Y usually ends among several cations, of which M is only one and needn't be the nearest, so a film's different bonds can give much the same products. In a silicate X may have no second Si, so that the reaction there cuts no bridge between two Si. These reactions missed our thin check against measurements: the lowest energies of reaction were about 1.1 eV (530%) too low, the measured ones lay between our lowest and typical ones, and one of three orders was wrong. In small molecules all four functionals put such tops about 0.2 eV (15%) under CCSD(T)'s, so their agreement doesn't bound the error. A typical value is also unsure by about 0.2 eV (11 to 27%), from the choice of bonds. In films with a metal, a harder search moved values by up to 0.4 eV (about half their size), and a large molecule's typical ones by far more."], "members": [{"member": "H₂", "note": "It's over 3 bonds.", "r²SCAN+rVV10": 2.09, "r²SCAN": 2.1, "rev-vdW-DF2": 2.05, "PBE0-D3(BJ)": 2.19}, {"member": "NH₃", "note": "It's over 3 bonds. M and X stay bonded at 2 of them. A doubt at one of them: With the gas taken from the path's start, the film relaxes to a form 0.33 eV over its first, so energies over the bare film may be too high by as much, and the barrier off by as much. The path's own end is only 0.16 eV under its top, so the way on to the products' lowest form may pass higher. A doubt at one of them: The path's stretches weren't all joined by saddles' own descents, so it may have a further hump.", "r²SCAN+rVV10": 1.94, "r²SCAN": 1.97, "rev-vdW-DF2": 1.83, "PBE0-D3(BJ)": 2.04}, {"member": "H₂O", "note": "It's over 3 bonds. M and X stay bonded at 2 of them.", "r²SCAN+rVV10": 1.37, "r²SCAN": 1.38, "rev-vdW-DF2": 1.33, "PBE0-D3(BJ)": 1.45}, {"member": "CH₃OH", "note": "It's over 3 bonds. M and X stay bonded at 1 of them. A doubt at one of them: The path's stretches weren't all joined by saddles' own descents, so it may have a further hump.", "r²SCAN+rVV10": 1.73, "r²SCAN": 1.77, "rev-vdW-DF2": 1.7, "PBE0-D3(BJ)": 1.81}, {"member": "HF", "note": "It's over 3 bonds. M and X stay bonded at 3 of them.", "r²SCAN+rVV10": 0.87, "r²SCAN": 0.89, "rev-vdW-DF2": 0.88, "PBE0-D3(BJ)": 1.01}, {"member": "HCl", "note": "It's over 3 bonds. M and X stay bonded at 2 of them. A doubt at one of them: The path's stretches weren't all joined by saddles' own descents, so it may have a further hump. The path's own end is only 0.06 eV under its top, so the way on to the products' lowest form may pass higher.", "r²SCAN+rVV10": 0.94, "r²SCAN": 0.98, "rev-vdW-DF2": 0.9, "PBE0-D3(BJ)": 1.08}, {"member": "HBr", "note": "It's over 3 bonds. M and X stay bonded at 3 of them. A doubt at one of them: The path's stretches weren't all joined by saddles' own descents, so it may have a further hump.", "r²SCAN+rVV10": 0.88, "r²SCAN": 0.94, "rev-vdW-DF2": 0.88, "PBE0-D3(BJ)": 1.04}], "agreement": {"margin": 0.1, "all methods": {"on_each_member's_sign": {"agree": 7, "disagree": 0}, "on_each_pair's_order": {"agree": 18, "disagree": 0, "too_close_to_tell": 3}}, "r²SCAN against r²SCAN+rVV10": {"on_each_member's_sign": {"agree": 7, "disagree": 0}, "on_each_pair's_order": {"agree": 18, "disagree": 0, "too_close_to_tell": 3}, "mean_difference": 0.03, "mean_absolute_difference_as_percent_of_the_mean_size": 2.1, "mean_absolute_difference_in_changes_between_members_as_percent_of_their_mean_size": 3.5}, "rev-vdW-DF2 against r²SCAN+rVV10": {"on_each_member's_sign": {"agree": 7, "disagree": 0}, "on_each_pair's_order": {"agree": 18, "disagree": 0, "too_close_to_tell": 3}, "mean_difference": -0.0357, "mean_absolute_difference_as_percent_of_the_mean_size": 2.7, "mean_absolute_difference_in_changes_between_members_as_percent_of_their_mean_size": 6.8}, "PBE0-D3(BJ) against r²SCAN+rVV10": {"on_each_member's_sign": {"agree": 7, "disagree": 0}, "on_each_pair's_order": {"agree": 18, "disagree": 0, "too_close_to_tell": 3}, "mean_difference": 0.114, "mean_absolute_difference_as_percent_of_the_mean_size": 8.1, "mean_absolute_difference_in_changes_between_members_as_percent_of_their_mean_size": 6.1}}}, {"quantity": "a typical energy of reaction, in eV", "methods_and_checks": ["Plane-wave PAW DFT in VASP 6.6.1, at Γ, in periodic amorphous cells with no surface, which a learned potential quenched or annealed and DFT relaxed. The learned potential PET-MAD searched the bonds, and r²SCAN+rVV10 repeated a few. The other methods are single points at its structures. A molecule H–Y splits across a bond M–X, to give M–Y and X–H. It reacts, with no second one to help it, and energies have no zero-point term. A top is a path's highest saddle, and its barrier counts from the lowest minimum found before it, inside the film. A lowest value is among the few bonds that DFT repeated, and a typical one is a mean over about three near the potential's median. Energies over the free gas include the strain of making room in a cell of fixed volume, which a surface would spare, and which can outweigh the bonds' own energies in a dense film or for a large molecule. At a metal, Y usually ends among several cations, of which M is only one and needn't be the nearest, so a film's different bonds can give much the same products. In a silicate X may have no second Si, so that the reaction there cuts no bridge between two Si. These reactions missed our thin check against measurements: the lowest energies of reaction were about 1.1 eV (530%) too low, the measured ones lay between our lowest and typical ones, and one of three orders was wrong. In small molecules all four functionals put such tops about 0.2 eV (15%) under CCSD(T)'s, so their agreement doesn't bound the error. A typical value is also unsure by about 0.2 eV (11 to 27%), from the choice of bonds. In films with a metal, a harder search moved values by up to 0.4 eV (about half their size), and a large molecule's typical ones by far more."], "members": [{"member": "H₂", "note": "It's over 3 bonds.", "r²SCAN+rVV10": 0.39, "r²SCAN": 0.47, "rev-vdW-DF2": 0.43, "PBE0-D3(BJ)": 0.34}, {"member": "NH₃", "note": "It's over 3 bonds. M and X stay bonded at 2 of them. A doubt at one of them: With the gas taken from the path's start, the film relaxes to a form 0.33 eV over its first, so energies over the bare film may be too high by as much, and the barrier off by as much.", "r²SCAN+rVV10": 0.02, "r²SCAN": 0.29, "rev-vdW-DF2": 0.1, "PBE0-D3(BJ)": 0.28}, {"member": "H₂O", "note": "It's over 3 bonds. M and X stay bonded at 2 of them.", "r²SCAN+rVV10": 0.04, "r²SCAN": 0.24, "rev-vdW-DF2": 0.18, "PBE0-D3(BJ)": 0.26}, {"member": "CH₃OH", "note": "It's over 3 bonds. M and X stay bonded at 1 of them.", "r²SCAN+rVV10": 0.24, "r²SCAN": 0.65, "rev-vdW-DF2": 0.45, "PBE0-D3(BJ)": 0.48}, {"member": "HF", "note": "It's over 3 bonds. M and X stay bonded at 3 of them.", "r²SCAN+rVV10": -0.21, "r²SCAN": -0.04, "rev-vdW-DF2": -0.03, "PBE0-D3(BJ)": 0.07}, {"member": "HCl", "note": "It's over 3 bonds. M and X stay bonded at 2 of them.", "r²SCAN+rVV10": 0.39, "r²SCAN": 0.67, "rev-vdW-DF2": 0.45, "PBE0-D3(BJ)": 0.52}, {"member": "HBr", "note": "It's over 3 bonds. M and X stay bonded at 3 of them.", "r²SCAN+rVV10": 0.28, "r²SCAN": 0.63, "rev-vdW-DF2": 0.35, "PBE0-D3(BJ)": 0.44}], "agreement": {"margin": 0.1, "all methods": {"on_each_member's_sign": {"agree": 4, "disagree": 0, "too_close_to_tell": 3}, "on_each_pair's_order": {"agree": 12, "disagree": 2, "too_close_to_tell": 7}}, "r²SCAN against r²SCAN+rVV10": {"on_each_member's_sign": {"agree": 4, "disagree": 0, "too_close_to_tell": 3}, "on_each_pair's_order": {"agree": 14, "disagree": 2, "too_close_to_tell": 5}, "mean_difference": 0.251, "mean_absolute_difference_as_percent_of_the_mean_size": 112.1, "mean_absolute_difference_in_changes_between_members_as_percent_of_their_mean_size": 51.4}, "rev-vdW-DF2 against r²SCAN+rVV10": {"on_each_member's_sign": {"agree": 4, "disagree": 0, "too_close_to_tell": 3}, "on_each_pair's_order": {"agree": 14, "disagree": 0, "too_close_to_tell": 7}, "mean_difference": 0.111, "mean_absolute_difference_as_percent_of_the_mean_size": 49.7, "mean_absolute_difference_in_changes_between_members_as_percent_of_their_mean_size": 29.5}, "PBE0-D3(BJ) against r²SCAN+rVV10": {"on_each_member's_sign": {"agree": 4, "disagree": 0, "too_close_to_tell": 3}, "on_each_pair's_order": {"agree": 12, "disagree": 1, "too_close_to_tell": 8}, "mean_difference": 0.177, "mean_absolute_difference_as_percent_of_the_mean_size": 85.4, "mean_absolute_difference_in_changes_between_members_as_percent_of_their_mean_size": 47.8}}}]}